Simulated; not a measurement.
{"material": "amorphous SiO₂/largely crystalline HfO₂ with an oxide layer of 50% Eu and 50% Lu, at 10.9×10¹⁴ cations/cm²", "family": "thinner and thicker dipole layers between amorphous silica and largely crystalline hafnia", "design": {"dopant": "Eu", "codopant": "Lu", "share": 50, "cations": 12}, "added_cations_1e14_per_cm2": {"Eu": 5.44, "Lu": 5.44}, "method": "Learned potentials made this structure. NEP89 quenched the two films, and PET-MAD relaxed them, and then, with every mass set to 25 u, melted the middle of the stack at 5000 K, held it at 3200 K for 4.5 ps, cooled it to 1400 K in 9 ps and then to 100 K, and relaxed it. r²SCAN in VASP at 420 eV (PAW, Γ point, dipole correction) then relaxed it for up to 12 steps, towards 0.12 eV/Å. Atoms tagged 0 stayed where the potentials put them, and those tagged 2 moved as one body. A threshold shift is the vacuum step of a blank, which is the same stack with a layer of HfO₂, less this stack's. The learned potential is poor for open 4f shells, so it melted Y in place of Eu, and only the DFT relaxation tells the two apart. There Eu is trivalent, with its 4f electrons held in the core, so their levels are left out of the gap. Our DFT code has no PAW file of Eu, Gd or Yb with 4f in the core, so VASP calculated these cells. The undoped ones are our DFT code's. The blank's layer has as many cations as this one. What HSE06 adds to the blank is taken from a blank with eight. No cell was tested for whether bonds still join the silica to the hafnia.", "check_against_measurements": "At this dose the method failed its check. With La, Al and Y, mean shifts from the blank were 0.37 V off, where predicting no shift gives 0.29, though the three came out in the measured order. From the stack with no layer, which wasn't the check's zero, they were 0.20 V off. The measured values were interpolated or scaled from other doses, and the other elements and quantities are unchecked at this one. No measured shift was compared for Eu. No measured shift was compared for Lu.", "limits": "There is no silicon channel, gate metal or fixed charge, and the layer was put at the interface by hand. The potentials have no explicit long-range electrostatics. PET-MAD's energies favour large dipoles more than r²SCAN's do, so it probably exaggerates differences between layers. The slab's free faces can set its gap. The melt's height is fixed by an assumed volume for each oxide, which the added thickness mostly repeats.", "note": "This is one small glass. Its step scatters from glass to glass by 0.6 to 1.2 V, depending on the layer, so only the mean of many is a prediction. A state's shares are of its weight inside VASP's PAW spheres, and another division would give other shares.", "zero_of_the_shifts": "The blank only adds HfO₂ to HfO₂, which should shift nothing, yet its vacuum step lies 0.41 ± 0.05 V from that of the stack with no layer, for an unknown cause. So the zero of these shifts is unsure by about that much, and those from the blank were mostly more negative than the measured ones.", "threshold_shift_of_all_cells_V": {"mean": -0.545, "standard_error": 0.083, "cells": 128, "mean_from_the_stack_with_no_layer": -0.135}, "r2SCAN": {"vacuum_step_hafnia_less_silica_eV": -0.879, "slab_gap_eV": 4.085, "highest_filled_state_shares": {"O": 0.9, "Si": 0.0, "Hf": 0.05, "Lu": 0.02, "Eu": 0.03}, "lowest_empty_state_shares": {"O": 0.14, "Si": 0.0, "Hf": 0.83, "Lu": 0.0, "Eu": 0.02}, "threshold_shift_V": -1.104, "largest_force_left_eV_per_angstrom": 0.654, "dopants": {"Eu": {"effective_coordination_number": 5.58, "oxygen_bond_angstrom": 2.339, "share_of_its_oxygens_on_Si": 0.36, "share_of_its_oxygens_on_Hf": 0.44}, "Lu": {"effective_coordination_number": 5.13, "oxygen_bond_angstrom": 2.19, "share_of_its_oxygens_on_Si": 0.22, "share_of_its_oxygens_on_Hf": 0.59}}, "Si_O_Si_bridges": 44, "oxygens_on_one_Si": 8, "O_O_bonds": 0}, "structure_from_the_learned_potentials": {"cell_angstrom": [10.5, 10.5, 31.0], "elements": "O Si O O O O O O O O O O O Si Si Si O O Si Si O O O O Si Si O Si Si O Si O Si O O O O Si O Si Si O O O Si O O O O O Si O O O O O O O Si O Si O Si O O Si Si Si Si O O O Hf O O Hf Hf O O O O O O O O O O O O Hf O O O Hf O Hf O O O O O O Hf O Hf O O Hf Hf Hf O O Hf O O O Hf Hf O O O O Hf O Hf Hf O Hf O Hf O Hf O O Hf Hf O O O Hf O O O Hf O O O Lu Lu O O Eu Eu Eu O O O Eu O O O O Eu Lu Lu O Lu O O O O Lu Eu O", "tags": "011001110001000011001101111100011001001110000010100101100001111000110011111211222221112122211112112122211122112122221122112121221122211222111212111111111111111111111111111111", "positions_angstrom": [[9.02, 7.674, 6.374], [8.966, 8.781, 12.485], [4.501, 0.791, 10.82], [6.569, 7.898, 8.983], [5.704, 0.952, 8.025], [2.25, 8.72, 13.038], [4.949, 7.06, 13.266], [2.367, 1.763, 10.089], [7.184, 9.766, 6.436], [5.627, 4.313, 5.807], [6.888, 3.154, 7.692], [8.322, 2.94, 11.674], [9.786, 10.264, 6.333], [10.114, 6.482, 6.712], [3.222, 9.884, 6.654], [6.782, 3.162, 6.064], [9.386, 7.408, 13.222], [1.016, 7.512, 11.002], [4.653, 4.762, 7.073], [9.652, 3.538, 6.348], [5.869, 6.323, 10.809], [2.092, 5.168, 10.647], [3.261, 10.345, 8.206], [6.049, 2.794, 10.091], [4.97, 7.345, 11.708], [2.219, 6.739, 10.248], [3.584, 7.351, 10.879], [9.392, 6.158, 14.226], [9.175, 4.836, 8.97], [6.327, 1.685, 5.573], [5.993, 0.391, 6.501], [6.837, 10.226, 9.902], [1.302, 8.954, 11.729], [0.166, 2.249, 6.206], [3.303, 5.57, 6.649], [9.221, 4.81, 13.218], [5.41, 5.811, 8.039], [2.508, 6.942, 7.066], [5.37, 9.053, 11.798], [6.688, 2.681, 11.618], [7.688, 8.887, 9.62], [2.224, 7.022, 8.658], [3.272, 8.268, 6.573], [9.987, 6.098, 8.304], [8.67, 9.215, 6.864], [1.891, 0.118, 6.032], [8.308, 8.379, 11.02], [4.352, 3.371, 7.91], [6.715, 1.031, 12.024], [10.084, 5.055, 5.901], [0.534, 0.724, 6.736], [9.796, 4.626, 10.433], [1.067, 7.062, 6.354], [1.966, 9.847, 10.516], [5.936, 3.276, 12.884], [8.748, 9.251, 8.486], [8.274, 3.358, 5.492], [9.363, 3.619, 7.931], [5.638, 2.512, 8.498], [3.03, 1.022, 12.928], [5.852, 10.468, 11.11], [2.374, 5.046, 13.401], [9.566, 3.973, 11.872], [4.597, 10.316, 5.933], [0.81, 0.624, 8.365], [6.348, 6.304, 9.239], [3.243, 1.64, 11.454], [2.086, 4.313, 12.026], [2.168, 0.381, 9.255], [7.698, 5.417, 9.234], [7.964, 9.597, 13.424], [3.32, 3.221, 11.894], [9.475, 7.126, 20.102], [6.334, 8.69, 16.825], [3.254, 0.393, 21.163], [1.939, 0.755, 25.075], [1.862, 1.828, 21.463], [1.781, 8.09, 16.658], [3.688, 7.154, 25.507], [3.688, 9.961, 25.448], [7.186, 9.963, 25.455], [7.19, 1.904, 25.506], [3.688, 4.712, 25.453], [7.115, 9.34, 21.698], [0.038, 8.46, 21.806], [2.03, 2.832, 19.816], [8.928, 4.758, 23.499], [6.352, 5.716, 17.158], [8.937, 7.48, 23.692], [8.937, 0.758, 25.078], [5.437, 10.006, 23.494], [5.55, 1.852, 20.456], [3.883, 8.551, 21.748], [5.326, 3.807, 21.27], [0.35, 3.319, 21.783], [1.938, 6.006, 25.08], [4.107, 8.511, 15.322], [1.082, 6.294, 20.427], [8.927, 10.007, 23.494], [7.274, 0.823, 18.248], [7.186, 4.714, 25.461], [5.437, 4.758, 23.498], [5.439, 0.757, 25.079], [9.114, 10.056, 16.943], [6.355, 2.603, 18.448], [9.346, 9.289, 19.533], [3.688, 1.902, 25.505], [0.189, 3.343, 23.98], [7.644, 9.343, 18.167], [2.285, 4.765, 20.666], [1.936, 4.754, 23.497], [3.979, 5.738, 15.868], [3.69, 8.592, 23.977], [1.939, 2.228, 23.688], [5.438, 7.479, 23.694], [1.936, 10.003, 23.492], [1.949, 9.171, 21.22], [8.922, 3.478, 20.938], [0.186, 9.962, 25.445], [0.189, 7.154, 25.505], [3.473, 3.207, 21.903], [8.792, 5.47, 20.755], [0.189, 8.591, 23.976], [0.63, 0.325, 21.158], [7.188, 3.348, 23.982], [9.072, 10.168, 21.347], [7.19, 7.156, 25.508], [3.689, 3.343, 23.979], [1.775, 8.752, 19.326], [9.025, 1.818, 17.067], [0.19, 1.903, 25.504], [8.937, 6.008, 25.083], [5.44, 2.23, 23.694], [7.172, 3.54, 21.917], [5.289, 10.447, 21.216], [5.439, 6.007, 25.083], [8.938, 2.231, 23.691], [0.187, 4.712, 25.451], [4.103, 5.528, 20.998], [4.521, 5.143, 17.695], [7.298, 3.018, 16.736], [1.938, 7.477, 23.69], [7.504, 7.539, 19.394], [7.188, 8.597, 23.98], [2.602, 4.89, 18.597], [2.743, 0.278, 17.501], [9.188, 1.8, 15.025], [8.434, 5.081, 17.361], [4.111, 9.743, 13.69], [9.942, 6.574, 18.253], [0.344, 1.443, 17.827], [2.452, 6.968, 14.748], [4.058, 9.085, 17.463], [4.136, 2.733, 14.269], [0.618, 3.46, 12.236], [2.316, 2.809, 15.508], [8.364, 3.342, 18.989], [0.399, 3.532, 14.856], [0.325, 5.906, 14.93], [4.127, 7.071, 18.516], [9.965, 3.732, 16.721], [5.393, 9.477, 19.497], [5.984, 7.001, 15.429], [7.426, 0.939, 14.181], [0.7, 9.85, 17.726], [10.36, 9.575, 12.15], [2.343, 2.325, 17.667], [5.789, 4.404, 19.436], [8.173, 6.164, 15.275], [8.61, 1.454, 20.95], [4.556, 3.037, 17.52], [1.621, 6.775, 18.31], [5.438, 7.325, 20.256], [5.294, 0.869, 14.559]]}, "structure_after_r2SCAN": {"cell_angstrom": [10.5, 10.5, 31.0], "elements": "O Si O O O O O O O O O O O Si Si Si O O Si Si O O O O Si Si O Si Si O Si O Si O O O O Si O Si Si O O O Si O O O O O Si O O O O O O O Si O Si O Si O O Si Si Si Si O O O Hf O O Hf Hf O O O O O O O O O O O O Hf O O O Hf O Hf O O O O O O Hf O Hf O O Hf Hf Hf O O Hf O O O Hf Hf O O O O Hf O Hf Hf O Hf O Hf O Hf O O Hf Hf O O O Hf O O O Hf O O O Lu Lu O O Eu Eu Eu O O O Eu O O O O Eu Lu Lu O Lu O O O O Lu Eu O", "tags": "011001110001000011001101111100011001001110000010100101100001111000110011111211222221112122211112112122211122112122221122112121221122211222111212111111111111111111111111111111", "positions_angstrom": [[9.02, 7.674, 6.374], [8.915, 8.719, 12.465], [4.471, 0.627, 11.162], [6.569, 7.898, 8.983], [5.704, 0.952, 8.025], [2.152, 8.66, 12.918], [4.799, 6.664, 13.122], [2.505, 1.735, 10.048], [7.184, 9.766, 6.436], [5.627, 4.313, 5.807], [6.888, 3.154, 7.692], [8.317, 2.944, 11.499], [9.786, 10.264, 6.333], [10.114, 6.482, 6.712], [3.222, 9.884, 6.654], [6.782, 3.162, 6.064], [9.408, 7.347, 13.158], [0.952, 7.458, 10.928], [4.653, 4.762, 7.073], [9.652, 3.538, 6.348], [5.844, 6.268, 10.771], [2.118, 5.115, 10.568], [3.261, 10.345, 8.206], [5.974, 2.703, 10.105], [4.92, 7.253, 11.67], [2.194, 6.701, 10.226], [3.547, 7.351, 10.84], [9.426, 6.107, 14.175], [9.175, 4.836, 8.97], [6.327, 1.685, 5.573], [5.993, 0.391, 6.501], [6.781, 10.185, 9.952], [1.196, 8.92, 11.636], [0.166, 2.249, 6.206], [3.303, 5.57, 6.649], [9.293, 4.765, 13.124], [5.41, 5.811, 8.039], [2.508, 6.942, 7.066], [5.393, 8.913, 11.885], [6.703, 2.635, 11.61], [7.676, 8.883, 9.621], [2.224, 7.022, 8.658], [3.272, 8.268, 6.573], [9.987, 6.098, 8.304], [8.67, 9.215, 6.864], [1.891, 0.118, 6.032], [8.276, 8.308, 10.996], [4.352, 3.371, 7.91], [6.794, 0.995, 12.04], [10.084, 5.055, 5.901], [0.534, 0.724, 6.736], [9.84, 4.687, 10.404], [1.067, 7.062, 6.354], [1.888, 9.826, 10.461], [6.026, 3.264, 12.9], [8.748, 9.251, 8.486], [8.274, 3.358, 5.492], [9.363, 3.619, 7.931], [5.638, 2.512, 8.498], [2.638, 1.004, 12.893], [5.888, 10.372, 11.247], [2.151, 4.858, 13.306], [9.58, 3.914, 11.772], [4.597, 10.316, 5.933], [0.81, 0.624, 8.365], [6.348, 6.304, 9.239], [3.188, 1.599, 11.52], [2.055, 4.171, 11.885], [2.168, 0.381, 9.255], [7.698, 5.417, 9.234], [7.878, 9.476, 13.403], [3.376, 3.188, 11.849], [9.524, 6.909, 19.692], [6.266, 8.354, 16.526], [2.984, 0.119, 20.748], [1.695, 0.445, 24.608], [1.6, 1.542, 21.05], [1.846, 7.953, 16.354], [3.444, 6.844, 25.039], [3.444, 9.651, 24.98], [6.943, 9.653, 24.988], [6.946, 1.594, 25.038], [3.445, 4.402, 24.985], [6.88, 8.938, 21.27], [-0.191, 8.141, 21.376], [1.775, 2.586, 19.442], [8.685, 4.448, 23.032], [6.339, 5.206, 16.846], [8.693, 7.17, 23.224], [8.694, 0.448, 24.61], [5.193, 9.696, 23.026], [5.273, 1.507, 20.088], [3.614, 8.273, 21.378], [5.107, 3.434, 20.833], [0.045, 2.978, 21.359], [1.695, 5.696, 24.612], [4.137, 8.377, 14.94], [1.025, 6.093, 20.037], [8.684, 9.697, 23.026], [6.852, 0.226, 18.264], [6.942, 4.404, 24.993], [5.194, 4.448, 23.031], [5.196, 0.447, 24.612], [8.987, 9.968, 16.596], [6.183, 2.068, 18.033], [9.212, 8.972, 19.164], [3.444, 1.592, 25.038], [-0.055, 3.033, 23.512], [7.636, 9.034, 17.749], [2.148, 4.486, 20.226], [1.692, 4.444, 23.03], [4.013, 5.317, 15.502], [3.446, 8.282, 23.509], [1.695, 1.917, 23.22], [5.195, 7.169, 23.226], [1.692, 9.693, 23.025], [1.732, 8.91, 20.832], [8.7, 3.139, 20.424], [-0.058, 9.652, 24.978], [-0.055, 6.844, 25.038], [3.223, 2.918, 21.461], [8.899, 4.997, 19.66], [-0.055, 8.281, 23.508], [0.362, 0.034, 20.806], [6.945, 3.038, 23.515], [8.823, 9.865, 20.922], [6.946, 6.846, 25.04], [3.445, 3.033, 23.512], [1.592, 8.546, 18.939], [9.029, 1.75, 16.709], [-0.054, 1.593, 25.037], [8.693, 5.698, 24.615], [5.197, 1.92, 23.226], [6.997, 3.342, 21.427], [4.999, 10.118, 20.83], [5.196, 5.697, 24.616], [8.695, 1.921, 23.224], [-0.057, 4.402, 24.983], [3.968, 5.189, 20.543], [4.467, 4.809, 17.381], [6.997, 1.88, 16.216], [1.694, 7.167, 23.222], [7.477, 7.117, 18.942], [6.944, 8.286, 23.512], [2.478, 4.59, 18.189], [2.608, 0.071, 17.13], [9.247, 1.772, 14.721], [8.4, 5.116, 17.425], [3.892, 9.844, 13.526], [10.018, 6.652, 17.826], [0.28, 1.207, 17.526], [2.481, 6.842, 14.409], [4.006, 8.886, 17.09], [4.229, 2.869, 14.457], [0.603, 3.283, 12.025], [2.183, 2.632, 15.368], [8.067, 2.831, 18.444], [0.368, 3.486, 14.636], [0.344, 5.871, 14.896], [4.034, 6.734, 18.085], [9.702, 3.664, 16.543], [5.027, 9.081, 19.213], [5.982, 6.694, 15.103], [7.315, 0.824, 14.247], [0.637, 9.622, 17.287], [10.27, 9.551, 12.078], [2.247, 2.087, 17.375], [5.593, 3.92, 19.003], [8.206, 6.101, 15.212], [8.398, 1.156, 20.522], [4.452, 2.725, 16.975], [1.66, 6.584, 17.916], [5.366, 7.028, 19.904], [5.139, 0.83, 14.302]]}, "run_times": ["melt and quench of 2 cells with the learned potential PET-MAD, 64 runs (174 atoms): 2,977 to 5,186 s each on 4 vCPUs (AMD EPYC, Intel Xeon).", "r²SCAN relaxation in VASP, 128 runs (174 atoms): 2,202 to 7,858 s each on 16 vCPUs (AMD EPYC, Intel Xeon).", "HSE06 single point in VASP, 4 runs (174 atoms): 1,638 to 2,605 s each on 16 vCPUs (AMD EPYC, Intel Xeon)."]}